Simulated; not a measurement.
{"formula": "Na2Sr3CeO6", "space_group": "C2/m", "property": "spin–orbit splittings at the band edges", "method": {"name": "r²SCAN with spin–orbit coupling", "program": "dft", "known_error": "In our tests on 11 semiconductors with no atom heavier than tellurium, r²SCAN's split-off energies were typically 5% under the measured ones (in Carrier and Wei, arXiv:cond-mat/0403409), while its gaps are usually too narrow, and its spin splittings have had only one test against measurement (Sakano et al., arXiv:1205.3005)."}, "notes": ["The bands, and so the gap, were made self-consistent with spin–orbit coupling, with no atom moved.", "The crystal has an inversion, which with time reversal keeps every level twofold, so no band's spins are split.", "Coordinates of k are in the reciprocal axes of the conventional cell.", "The remaining notes are on the crystal's structure and ground state.", "The gap in r²SCAN is typically 20 to 30% too narrow, by our tests."], "structure": {"cell": {"a": 6.152, "b": 10.628, "c": 6.085, "beta": 109.36}, "sites": [["Na", "4g", 0, 0.1654, 0], ["Sr", "2c", 0, 0, 0.5], ["Sr", "4h", 0, 0.3259, 0.5], ["Ce", "2b", 0, 0.5, 0], ["O", "4i", 0.2822, 0, 0.2408], ["O", "8j", 0.232, 0.3488, 0.2409]], "relaxed_in": "r²SCAN", "starting_structure": "a calculated one from the Alexandria database"}, "values": {"r²SCAN_gap_without_the_coupling_eV": 2.57, "r²SCAN_gap_with_the_coupling_eV": 2.47, "valence_top_at": "zone-boundary point k = (0, 1, 0)", "conduction_bottom_at": "zone-boundary point k = (0, 1, 0.5)", "valence_spin_splitting_meV": 0, "valence_spin_splitting_coefficient_α_eV_Å": 0, "conduction_spin_splitting_meV": 0, "conduction_spin_splitting_coefficient_α_eV_Å": 0}, "ground_state": {"method": "r²SCAN", "program": "dft", "energy_above_hull_meV_per_atom": 24, "magnetic_order": "none"}, "notes_on_the_results": {"notes": ["Without the coupling, the valence edge at the zone-boundary point k = (0, 1, 0) has three levels within 178 meV. With it, the second pair of levels there lies 128 meV lower than the first, and the third 296 meV lower. The closest fit to one threefold level has a split-off energy of 198 meV. That doesn't count as a value, since without the coupling another level lies only 240 meV beyond them, and may be among those pairs.", "Without the coupling, the conduction edge at the zone-boundary point k = (0, 1, 0.5) has three levels within 285 meV. With it, the second pair of levels there lies 284 meV higher than the first, and the third 361 meV higher. The closest fit to one threefold level has a split-off energy of 176 meV. That doesn't count as a value, since they may be unrelated f levels of Ce."]}, "run_times": {"this_property": ["r²SCAN+SOC single point with band energies (12 atoms, 60 k-points, with a search for the band edges over many further k-points): 18 s on 16 vCPUs (AMD EPYC)."]}}